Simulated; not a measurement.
{"formula": "Sr6Rh2Sn", "space_group": "Immm", "property": "electric field gradients and quadrupole couplings", "method": {"name": "r²SCAN", "program": "dft", "known_error": "In our tests on 74 crystals, none a known magnet or with a U, 83 quadrupole couplings lay typically 10% from the measured ones, but small ones can be far off, and in four salts with nearly degenerate d orbitals Fe's Mössbauer splittings were mostly 1.6 to 3 times too large."}, "notes": ["The gradients are for atoms at rest. Vzz is the tensor's principal value of largest size. A coupling is the size of eQVzz/h, for the isotope's tabulated quadrupole moment Q (Stone, IAEA, INDC(NDS)-0833, 2021). A site's number counts its element's sites in the structure's order.", "Spin–orbit coupling is left out, which can move the gradients at and beside Sn. In our tests it moved some heavy elements' by next to nothing, and Bi's in Bi₂Se₃ by over half.", "The gradients are those of the magnetic state, whose order, uneven filling of the orbitals or slight distortion can give a site a gradient or an asymmetry that the structure's symmetry forbids. Where it makes a site's atoms differ, the largest is given. An NQR line leaves out the hyperfine field of that order, which would split it.", "The remaining notes are on the crystal's structure and ground state.", "The magnetic orders were compared without spin–orbit coupling, which is strong on Rh, and can change which is lowest.", "r²SCAN can give a metal moments that are too large, or that the real one lacks, and can choose the wrong order."], "caution": "Some of these results are doubtful; see the notes after them.", "values": {"sites": {"Sr1": {"Vzz_1e21_V_per_m2": 5.98, "asymmetry": 0.33, "Vzz_axis": "along a", "isotope": "87Sr", "quadrupole_coupling_size_MHz": 44.1, "highest_NQR_line_MHz": 7.29}, "Sr2": {"Vzz_1e21_V_per_m2": -3.35, "asymmetry": 0.98, "isotope": "87Sr", "quadrupole_coupling_size_MHz": 24.7, "highest_NQR_line_MHz": 3.78}, "Sr3": {"Vzz_1e21_V_per_m2": -4.91, "asymmetry": 0.41, "Vzz_axis": "at 31° to its shortest bond (to Rh)", "isotope": "87Sr", "quadrupole_coupling_size_MHz": 36.2, "highest_NQR_line_MHz": 5.95}, "Rh1": {"Vzz_1e21_V_per_m2": 1.15, "asymmetry": 0.3}, "Rh2": {"Vzz_1e21_V_per_m2": 2.35, "asymmetry": 0.09}, "Sn1": {"Vzz_1e21_V_per_m2": -5.87, "asymmetry": 0.26}, "Sn2": {"Vzz_1e21_V_per_m2": 11.1, "asymmetry": 0.44}}}, "structure": {"cell": {"a": 10.346, "b": 10.414, "c": 11.307}, "sites": [["Sr", "8l", 0, 0.2972, 0.2336], ["Sr", "8m", 0.1888, 0, 0.171], ["Sr", "8n", 0.2913, 0.3186, 0], ["Rh", "4g", 0, 0.1303, 0], ["Rh", "4i", 0, 0, 0.3869], ["Sn", "2b", 0, 0.5, 0.5], ["Sn", "2d", 0.5, 0, 0.5]], "relaxed_in": "r²SCAN", "starting_structure": "a calculated one from the Alexandria database"}, "ground_state": {"method": "r²SCAN", "program": "dft", "energy_above_hull_meV_per_atom": 39, "magnetic_order": "ferromagnetic"}, "notes_on_the_results": {"notes": ["At Rh1, Rh2, Sn1 and Sn2, a coarser mesh of k-points may change the gradient by up to a quarter, or by 0.04 × 10²¹ V/m² where it is small.", "Where the asymmetry is near 1, Vzz's sign and axis say little."]}, "run_times": {"this_property": ["r²SCAN single point with electric field gradients (18 atoms, 288 k-points, spin-polarised): 8.2 min on 32 vCPUs (AMD EPYC).", "r²SCAN single point with electric field gradients (18 atoms, 192 k-points, spin-polarised): 2.5 min on 16 vCPUs (AMD EPYC).", "Together these used 5.0 vCPU-hours."]}}